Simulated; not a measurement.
{"formula": "La7Ga3N2", "space_group": "Cmmm", "property": "electric field gradients and quadrupole couplings", "method": {"name": "r²SCAN", "program": "dft", "known_error": "In our tests on 74 crystals, 83 quadrupole couplings of various elements lay typically 10% from the measured ones, and within 25% four times in five, though small ones can be far off."}, "notes": ["The gradients are for atoms at rest. Vzz is the tensor's principal value of largest size. A coupling is the size of eQVzz/h, for the isotope's tabulated quadrupole moment Q (Stone, IAEA, INDC(NDS)-0833, 2021). A site's number counts its element's sites in the structure's order."], "caution": "Some of these results are doubtful; see the notes after them.", "structure": {"cell": {"a": 5.117, "b": 24.855, "c": 4.945}, "sites": [["La", "2a", 0, 0, 0], ["La", "4i", 0, 0.2044, 0], ["La", "4i", 0, 0.3964, 0], ["La", "4j", 0, 0.0977, 0.5], ["Ga", "2c", 0.5, 0, 0.5], ["Ga", "4j", 0, 0.308, 0.5], ["N", "4i", 0, 0.1043, 0]], "relaxed_in": "r²SCAN", "starting_structure": "a calculated one from the Alexandria database"}, "values": {"sites": {"La1": {"Vzz_1e21_V_per_m2": -21.7, "asymmetry": 0.45, "isotope": "139La", "quadrupole_coupling_size_MHz": 108, "highest_NQR_line_MHz": 22.7}, "La2": {"Vzz_1e21_V_per_m2": 12.9, "asymmetry": 0.68, "isotope": "139La", "quadrupole_coupling_size_MHz": 64.4, "highest_NQR_line_MHz": 13.1}, "La3": {"Vzz_1e21_V_per_m2": -22.6, "asymmetry": 0.25, "isotope": "139La", "quadrupole_coupling_size_MHz": 112, "highest_NQR_line_MHz": 23.9}, "La4": {"Vzz_1e21_V_per_m2": -32.7, "asymmetry": 0.11, "isotope": "139La", "quadrupole_coupling_size_MHz": 163, "highest_NQR_line_MHz": 34.8}, "Ga1": {"Vzz_1e21_V_per_m2": -0.88, "asymmetry": 0.43, "Vzz_axis": "along c", "isotope": "69Ga", "quadrupole_coupling_size_MHz": 3.63, "highest_NQR_line_MHz": 1.87}, "Ga2": {"Vzz_1e21_V_per_m2": 4.85, "asymmetry": 0.98, "isotope": "69Ga", "quadrupole_coupling_size_MHz": 20.1, "highest_NQR_line_MHz": 11.5}, "N": {"Vzz_1e21_V_per_m2": -1.36, "asymmetry": 0.42, "isotope": "14N", "quadrupole_coupling_size_MHz": 0.675, "highest_NQR_line_MHz": 0.577}}}, "ground_state": {"method": "r²SCAN", "program": "dft", "energy_above_hull_meV_per_atom": 65, "magnetic_order": "none"}, "notes_on_the_results": {"notes": ["At Ga1, a coarser mesh of k-points changes the gradient by 8%.", "By Löwdin's projections, Ga1's p orbital along the axis of Vzz holds 0.83 electrons, and the two across it 0.79 each on average; Ga2's p orbital along the axis of Vzz holds 0.67 electrons, and the two across it 0.80 each on average. These counts move charge from anions to cations, so they compare only between sites with like neighbours, and to about 0.03 electron. In our tests an imbalance of under 0.2 electron followed the gradient poorly.", "At La1, La2, La3, La4 and N, a coarser mesh of k-points may change the gradient by up to a quarter, or by 0.04 × 10²¹ V/m² where it is small.", "Where the asymmetry is near 1, Vzz's sign and axis say little."]}, "run_times": {"this_property": ["r²SCAN single point with electric field gradients, 2 runs (12 atoms): 14 s (280 k-points) and 20 s (640 k-points) on 16 vCPUs (AMD EPYC).", "r²SCAN single point (12 atoms, 280 k-points): 16 s on 16 vCPUs (AMD EPYC).", "Together these used 13 vCPU-minutes."]}}